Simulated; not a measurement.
{"title": "The residual resistivity of CaSi (CrB type) with vacancies on sites of Si, 6.2 for each 100 of all its sites, which is 12% of its Si sites", "composition, at.%": {"Ca": 53.3, "Si": 46.7}, "the perfect crystal": "CaSi (CrB type), Cmcm (63)", "series": ["The residual resistivity of CaSi (CrB type) with vacancies on sites of Si", "The residual resistivity of CaSi (CrB type) with defects, about 6 for each 100 of all the crystal's sites", "The residual resistivity of silicides with vacancies on sites of Si, about 6 for each 100 of all the crystal's sites"], "method": "The Kubo–Greenwood formula, summed by our own script on the levels and velocities of plane-wave PAW DFT in VASP 6.6.1, in r²SCAN, PBEsol and LDA, all on structures that PBEsol relaxed at 400 eV on 2×2×2 k-points. Each method has one self-consistent run on each cell, on 8 other inequivalent k-points, at 400 eV, with a Gaussian smearing of 0.1 eV and the PBE PAW datasets Si and Ca_sv. The runs have no spin, and no moments were tried. A periodic cell conducts perfectly by itself, so each one's conductivity, as a mean over directions, was summed with an added scattering rate η of 0.1 to 0.5 eV (a Lorentzian's half width), and fitted to 1/(ρ + aη) + cη. The result is the cells' mean ρ, and the extrapolation is our own. The atoms are at rest, so it leaves out phonons, as well as grain boundaries, surfaces, spin–orbit coupling and localisation beyond the cell.", "structures found by": "Three supercells of different shapes each had 96 Ca and 96 Si sites. In each, 12 random Si atoms were taken out. Each cell was shaken and relaxed on the learned potential PET-MAD, and PBEsol then relaxed its atoms and its cell. The disorder is frozen in, and wasn't annealed. We didn't calculate whether the crystal would hold so much, or would hold it in this form, so a real film may instead have other defects, clusters or a second phase.", "our tests": "We compared about 680 of our results with about 3 defects for each 100 sites, in PBEsol, with the dilute limit by another method and program, which they needn't match exactly. In hosts with ample carriers, about 530 defects with no spin gave a median of 0.99 times that limit, with four fifths between 0.78 and 1.22 times, and all between 0.3 and 2.5. Another 70 weak scatterers, whose limit is under 5 µΩ·cm, gave 0.8 to 2.3 times, and 34 that were run with spin 0.2 to 1.9. In semimetals and other hosts with few carriers, 46 gave 0.1 to 3.3 times. That leaves out the cases that we call unresolved and ten whose guests lay in another place, and no larger amount was compared. The functionals share these errors, so their spread is no bound on them.", "lab check": "This method narrowly passed its lab check on crystals. r²SCAN (or PBEsol, for three with moments) was off by a factor of 1.32 on average, where our limit for passing is 1.35, against the measured residual resistivities of 21 crystals with 2 to 26% of vacancies or solutes. It gave 0.6 to 1.3 times the measured value, but 3.5 times for one nitride whose perfect crystal is unstable. It put in the right order all ten pairs that differ only in amount, and whose measured values differ by over 20%. None had interstitials or exchanged atoms, and none was of NiAl, TiN, Ru, Mo, Rh or Ir.", "doubts": ["Some of these results are doubtful; see the notes after them."], "results": {"r²SCAN": {"the residual resistivity, in µΩ·cm": 298, "the same from each cell alone, µΩ·cm": [307, 317, 269], "the same from η of 0.2 to 0.6 eV, µΩ·cm": 317, "the same for the perfect crystal, which should give zero, µΩ·cm": 3.5, "states at the Fermi level, per eV and atom": 0.37, "the perfect crystal's states there": 0.36}, "PBEsol": {"the residual resistivity, in µΩ·cm": 238, "the same from each cell alone, µΩ·cm": [250, 246, 218], "the same from η of 0.2 to 0.6 eV, µΩ·cm": 256, "the same for the perfect crystal, which should give zero, µΩ·cm": 3.3, "states at the Fermi level, per eV and atom": 0.47, "the perfect crystal's states there": 0.46}, "LDA": {"the residual resistivity, in µΩ·cm": 240, "the same from each cell alone, µΩ·cm": [252, 247, 220], "the same from η of 0.2 to 0.6 eV, µΩ·cm": 258, "the same for the perfect crystal, which should give zero, µΩ·cm": 3.4, "states at the Fermi level, per eV and atom": 0.47, "the perfect crystal's states there": 0.47}}, "the methods' range, as % of their mean": 23, "the resistivity over the number of defects for each 100 of all the sites, µΩ·cm": {"r²SCAN": 48, "PBEsol": 38, "LDA": 38}, "each element's rough share of the states at the Fermi level within the atoms' spheres, in r²SCAN, %": {"Ca": 66, "Si": 34}, "the relaxed cells, in PBEsol": {"density, g/cm³": 2.32, "the perfect crystal's density, g/cm³": 2.45, "swelling over the perfect crystal with as many sites, % by volume (unsure by 0.5 points or more)": 0.4, "the largest principal strain of any cell against the perfect crystal, at equal volumes, % (unsure by up to 2 points)": 3.0, "rms move of the atoms from their sites, Å": 0.1, "shortest and typical distance from an atom of the first element to the nearest of the second, Å": {"Si–Si": [2.38, 2.42], "Si–Ca": [2.91, 3.02], "Ca–Ca": [3.42, 3.54]}}, "the first cell": {"vectors, Å": [[-4.376, -10.622, -11.967], [-4.359, -10.625, 11.964], [-15.311, 5.322, -0.012]], "atoms, Å": [["Si", -17.49, -15.23, 2.91], ["Si", -17.51, -16.66, 0.97], ["Si", -15.29, -10.0, -0.94], ["Si", -15.3, -11.25, -2.97], ["Si", -15.3, -9.94, 2.98], ["Si", -15.34, -9.91, 6.92], ["Si", -15.32, -11.28, 4.95], ["Si", -13.13, -5.94, -7.05], ["Si", -12.99, -4.55, -0.93], ["Si", -13.07, -6.02, -2.86], ["Si", -13.05, -4.62, 2.95], ["Si", -13.06, -5.99, 0.99], ["Si", -13.1, -6.06, 4.88], ["Si", -17.5, -15.24, -0.97], ["Si", -13.17, -6.01, 9.03], ["Si", -11.06, -0.71, -3.1], ["Si", -10.92, 0.7, 2.97], ["Si", -10.84, -0.72, 1.04], ["Si", -15.28, -9.82, -4.9], ["Si", -13.13, -15.2, 2.92], ["Si", -13.15, -16.67, 0.97], ["Si", -10.96, -9.89, -4.91], ["Si", -11.02, -11.32, -6.86], ["Si", -10.89, -9.87, -0.97], ["Si", -10.94, -11.31, -2.94], ["Si", -10.9, -9.92, 2.95], ["Si", -10.88, -11.37, 0.98], ["Si", -10.94, -9.89, 6.89], ["Si", -10.94, -11.34, 4.93], ["Si", -6.67, 0.72, -1.14], ["Si", -10.94, -11.33, 8.86], ["Si", -8.83, -4.57, -5.11], ["Si", -8.76, -6.0, -7.06], ["Si", -8.74, -5.96, -3.15], ["Si", -8.63, -4.63, 3.1], ["Si", -8.6, -6.1, 1.16], ["Si", -8.79, -4.57, 7.04], ["Si", -8.74, -6.03, 5.09], ["Si", -13.14, -15.22, -1.0], ["Si", -13.14, -16.67, -2.98], ["Si", -10.96, -9.88, -8.8], ["Si", -8.75, -15.21, -0.98], ["Si", -8.73, -16.68, -2.92], ["Si", -8.74, -15.2, 2.95], ["Si", -8.74, -16.66, 0.99], ["Si", -4.35, -4.58, -5.08], ["Si", -4.34, -6.03, -7.05], ["Si", -6.55, -9.91, -5.04], ["Si", -6.6, -11.36, -6.97], ["Si", -6.53, -9.87, -1.15], ["Si", -6.55, -11.3, -3.08], ["Si", -6.53, -9.95, 3.02], ["Si", -6.56, -10.01, 7.0], ["Si", -6.55, -11.3, 4.98], ["Si", -6.62, -9.96, 11.09], ["Si", -4.4, -4.55, -1.15], ["Si", -4.27, -6.01, -3.11], ["Si", -8.75, -15.24, -4.88], ["Si", -4.36, -6.01, 5.11], ["Si", -6.6, -9.91, -8.92], ["Si", -2.31, -0.71, 1.1], ["Si", -19.67, -9.86, -1.04], ["Si", -19.64, -11.34, -3.01], ["Si", -19.67, -9.87, 2.87], ["Si", -19.62, -11.34, 0.92], ["Si", -19.68, -9.84, 6.77], ["Si", -19.65, -11.29, 4.84], ["Si", -17.41, -4.55, -5.02], ["Si", -17.48, -6.04, -6.99], ["Si", -17.46, -4.52, -1.01], ["Si", -17.46, -5.97, -3.01], ["Si", -17.48, -4.54, 2.98], ["Si", -17.54, -6.01, 0.98], ["Si", -17.43, -4.59, 7.0], ["Si", -17.47, -5.98, 4.97], ["Si", -21.88, -15.22, -1.01], ["Si", -17.56, -6.1, 8.98], ["Si", -15.28, 0.72, -0.87], ["Si", -15.4, 0.74, 3.08], ["Si", -15.38, -0.7, 1.09], ["Si", -19.66, -9.88, -4.97], ["Si", -15.24, -0.73, 5.03], ["Si", -17.49, -4.58, -8.99], ["Si", -17.52, -6.04, -10.97], ["Ca", -17.46, -12.08, 2.95], ["Ca", -8.65, 1.41, 1.08], ["Ca", -15.26, -6.79, -1.0], ["Ca", -15.36, -14.47, -2.96], ["Ca", -15.28, -6.8, 2.97], ["Ca", -15.32, -14.53, 0.96], ["Ca", -15.23, -6.75, 6.96], ["Ca", -10.97, -3.82, -7.07], ["Ca", -13.2, -1.37, -5.1], ["Ca", -13.2, -9.12, -6.97], ["Ca", -13.02, -1.41, -0.91], ["Ca", -13.13, -9.08, -2.9], ["Ca", -13.08, -1.46, 2.97], ["Ca", -13.14, -9.14, 0.99], ["Ca", -17.38, -11.97, -4.98], ["Ca", -13.14, -9.12, 4.91], ["Ca", -17.47, -12.09, -1.06], ["Ca", -13.14, -9.12, 8.86], ["Ca", -15.32, -6.77, 10.97], ["Ca", -10.98, -3.83, -3.09], ["Ca", -15.29, -6.81, -8.99], ["Ca", -10.78, -3.84, 1.07], ["Ca", -15.17, -6.7, -4.96], ["Ca", -10.96, -3.94, 4.96], ["Ca", -13.13, -12.09, 2.97], ["Ca", -8.9, -9.19, -10.96], ["Ca", -11.03, -6.74, -5.01], ["Ca", -6.54, -3.84, 5.1], ["Ca", -10.77, -6.72, -0.99], ["Ca", -10.95, -14.46, -2.96], ["Ca", -10.87, -6.84, 2.99], ["Ca", -10.93, -14.44, 0.97], ["Ca", -11.04, -6.77, 6.99], ["Ca", -10.94, -14.45, 4.93], ["Ca", -15.36, -17.48, -1.06], ["Ca", -6.56, -3.81, -3.12], ["Ca", -13.17, -12.1, 6.92], ["Ca", -8.8, -9.1, -6.93], ["Ca", -8.86, -1.33, -1.1], ["Ca", -8.73, -9.08, -3.04], ["Ca", -8.68, -1.48, 3.0], ["Ca", -8.6, -9.16, 1.0], ["Ca", -13.2, -12.08, -4.92], ["Ca", -8.7, -9.14, 4.99], ["Ca", -13.11, -12.09, -1.02], ["Ca", -8.71, -9.19, 8.97], ["Ca", -10.98, -6.82, -8.94], ["Ca", -6.5, -3.99, 0.97], ["Ca", -8.69, -12.07, -1.05], ["Ca", -4.48, -9.24, 9.02], ["Ca", -8.71, -12.1, 3.0], ["Ca", -8.8, -19.79, 1.01], ["Ca", -8.73, -12.11, 6.92], ["Ca", -4.36, -9.14, -7.0], ["Ca", -6.57, -6.77, -5.05], ["Ca", -6.59, -14.46, -6.88], ["Ca", -6.62, -6.74, -1.16], ["Ca", -6.55, -14.45, -2.98], ["Ca", -6.5, -6.85, 3.17], ["Ca", -6.53, -14.52, 0.95], ["Ca", -6.55, -6.84, 7.03], ["Ca", -6.54, -14.43, 4.91], ["Ca", -10.95, -17.47, -0.96], ["Ca", -2.05, -3.97, -3.03], ["Ca", -4.49, -1.46, -0.99], ["Ca", -4.34, -9.1, -3.05], ["Ca", -8.87, -12.02, -8.89], ["Ca", -4.5, -9.28, 0.97], ["Ca", -8.77, -12.09, -4.95], ["Ca", -4.38, -9.14, 5.05], ["Ca", -10.94, -17.43, 2.95], ["Ca", -2.27, -3.81, 0.97], ["Ca", -19.68, -6.76, -1.1], ["Ca", -15.3, -3.84, 9.01], ["Ca", -19.67, -6.78, 3.03], ["Ca", -19.68, -14.44, 0.97], ["Ca", -19.67, -6.79, 6.88], ["Ca", -15.28, -3.82, -7.07], ["Ca", -17.42, -1.47, -5.11], ["Ca", -17.39, -9.14, -6.98], ["Ca", -17.53, -1.44, -0.96], ["Ca", -17.43, -9.07, -2.97], ["Ca", -17.52, -1.49, 3.12], ["Ca", -17.42, -9.13, 0.96], ["Ca", -17.48, -1.51, 7.01], ["Ca", -17.47, -9.08, 4.9], ["Ca", -21.85, -12.13, -1.02], ["Ca", -13.29, 1.43, -3.07], ["Ca", -15.37, 3.82, -0.9], ["Ca", -15.2, -3.89, -2.94], ["Ca", -19.73, -6.8, -8.96], ["Ca", -15.28, -3.8, 1.0], ["Ca", -19.65, -6.78, -5.01], ["Ca", -15.2, -3.84, 4.97], ["Ca", -21.84, -12.12, 2.92], ["Ca", -13.15, 1.47, 1.11]]}, "notes_on_the_results": {"doubts": ["The perfect crystal has few or slow carriers, which so few k-points sample poorly, so with few or weak defects the value may be off severalfold."]}, "run_times": ["relaxations with the learned potential PET-MAD, and not DFT, 4 runs (180 to 192 atoms): 17 to 28 s each on 4 vCPUs (Intel Xeon).", "PBEsol relaxation, in VASP, 8 runs (180 to 192 atoms): 473 to 3,824 s each on 32 vCPUs (AMD EPYC, Intel Xeon).", "r²SCAN single point with optical matrix elements, in VASP, 6 runs (180 to 192 atoms): 2,009 to 3,916 s each on 32 vCPUs (AMD EPYC, Intel Xeon).", "PBEsol single point with optical matrix elements, in VASP, 6 runs (180 to 192 atoms): 1,557 to 2,473 s each on 32 vCPUs (AMD EPYC).", "LDA single point with optical matrix elements, in VASP, 6 runs (180 to 192 atoms): 1,703 to 2,643 s each on 32 vCPUs (AMD EPYC, Intel Xeon)."]}